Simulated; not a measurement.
{"formula": "Cd3O2", "space_group": "Cc", "property": "refractive index and optical absorption", "method": {"name": "r²SCAN by independent particles, moved to HSE06's gap, without excitons, local fields, phonons or spin–orbit coupling", "program": "dft", "known_error": "In our tests on 54 crystals with direct gaps over 1.2 eV, it missed the refractive index measured below the gap by 3% on average, while Abbe numbers were about a quarter too high, and absorption near the edge was often only half the measured."}, "notes": ["The onsets share the error of HSE06's gap. In our tests on 31 oxides and halides of Zn, Cd, Ga, In, Ge, Sn or Sb, HSE06's gap was nearly always narrower than the measured one, by 0.55 eV on average.", "Coordinates of k are in the reciprocal axes of the conventional cell.", "The remaining notes are on the crystal's structure and ground state.", "The gap of an oxide of Zn, Cd, In or tetravalent Sn in r²SCAN is often half the real one."], "values": {"refractive_index_at_long_wavelengths": 2.88, "electronic_permittivity": 8.36, "refractive_index_at_589_nm": 3.62, "refractive_index_at_589_nm_by_polarisation": {"along b": 3.24, "at 39° from a": 3.44, "at 20° from c": 4.04}, "birefringence_at_long_wavelengths": 0.482, "birefringence_at_589_nm": 0.796, "abbe_number": null, "onset_of_direct_absorption_at_1_per_μm_eV": 1.62, "onset_above_band_gap_eV": 0.28, "onset_of_direct_absorption_at_10_per_μm_eV": 1.76, "direct_absorption_at_589_nm_per_μm": 19, "efficiency_of_an_ideal_solar_cell_0.5_μm_thick_by_direct_absorption_percent": 23.6}, "structure": {"cell": {"a": 5.826, "b": 10.12, "c": 5.962, "beta": 109.21}, "sites": [["Cd", "4a", 0.0011, 0.062, 0.0092], ["Cd", "4a", 0, 0.2221, 0.5], ["Cd", "4a", 0.4278, 0.082, 0.4991], ["O", "4a", 0.1052, 0.2499, 0.893], ["O", "4a", 0.1095, 0.414, 0.3937]], "relaxed_in": "r²SCAN", "starting_structure": "a calculated one from the Alexandria database"}, "ground_state": {"method": "r²SCAN", "program": "dft", "energy_above_hull_meV_per_atom": 89, "magnetic_order": "none"}, "notes_on_the_results": {"notes": ["Every transition is moved up by 0.37 eV, which makes the least direct gap 1.62 eV, as in HSE06. The band gap in HSE06 is 1.34 eV, and without phonons nothing is absorbed between the two.", "The transition across r²SCAN's least direct gap, at a point near k = (0.42, 0.41, 0.1), is allowed: its Kane energy 2|p|²/m is 1.27 eV, as a mean over polarisations.", "Some polarisation reaches 1 per μm at 1.62 eV, and at 1.74 eV all of them do, a spread of 0.12 eV. The first polarisation lies along c and the last nearly perpendicular to the bc plane, 85° apart.", "Up to 9 eV, the mean ε₂, smoothed by 0.1 eV, has a peak of 9.9 at 2.6 eV.", "Light of 589 nm lies above the direct gap, so the index there is the real part of a complex one, which we haven't tested and which can change fast with the wavelength. The mean index doesn't rise from 656 nm to 486, where it is 3.50 and 3.25, so it has no Abbe number.", "The mean indices, the absorption, its onsets and the efficiency are from n and k averaged over the three principal polarisations, whose permittivities are the eigenvalues of the complex tensor. The electronic permittivity is the mean of those eigenvalues in the static limit, and so needn't be the mean index squared. At 589 nm the three polarisations have indices of 3.24, 3.43 and 4.18, and coefficients 4πk/λ of 6.7, 2.6 and 47 per μm. The principal polarisations aren't all linear here, so their indices differ from those of linear ones, which give the birefringence. The onsets that are given for single polarisations are for linear ones, which needn't be these. Where the polarisations differ much, a real film or powder can be far from their mean, depending on its grains' size and orientation.", "Sunlight (AM1.5G) offers 35.1 mA/cm² above the band gap of 1.34 eV, of which a film 500 nm thick on a mirror, with no reflection at its front, absorbs 24.8 by direct transitions. With only the radiative loss of a perfect absorber with that gap, a film's efficiency would be 23.6%."]}, "run_times": {"this_property": ["HSE06 single point with band energies (10 atoms, 100 k-points, bands at 7 k-points): 82 s on 16 vCPUs (Intel Xeon).", "r²SCAN single point with independent-particle optics (10 atoms, 96 k-points, 24-point k-mesh for the optics, 107 bands, k·p interpolation between the k-points): 73 s on 4 vCPUs (Intel Xeon).", "r²SCAN single point with independent-particle optics (10 atoms, 96 k-points, 1 k-point for the optics, 14 empty bands): 33 s on 4 vCPUs (Intel Xeon).", "Together these used 29 vCPU-minutes."]}}